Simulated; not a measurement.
{"material": "amorphous Sn₅₈Ga₂₅Zn₁₇ oxide", "family": "amorphous oxide semiconductors", "design": {"base": "Sn", "second": "Zn", "second_percent": 17, "third": "Ga", "third_percent": 25, "fourth": null, "fourth_percent": 0}, "nominal_atomic_percent": {"Ga": 9.24, "O": 63.03, "Sn": 21.44, "Zn": 6.28}, "method": "One cell of this glass, which learned potentials quenched from the melt and DFT then relaxed. One cell's values scatter about the glass's. Springs kept the hot anions from pairing. So fast a quench leaves more disorder than a real glass has, and the composition may really crystallise or unmix. VASP then calculated the cells in r²SCAN+rVV10 at one k-point, without spin. A cell counts as relaxed if no force is over 0.15 eV/Å. A learned potential proposes how the ions follow a strain or a field, and directions in which it slides are pinned. That can leave one cell's modulus a fifth too high. The moduli are Voigt's averages, an upper bound. Neighbours are counted within 1.32 times the cation's usual distance to its three nearest anions, and their means are over the cations. The mean bond length averages each kind of bond's median. The formation energy is from the elements' crystals and molecules, whose runs had their own cutoff and k-meshes, with no correction. The electrons' responses are plain r²SCAN's. ε∞ is from our DFT code, by perturbation theory on a 3×3×3 mesh, with the cells as VASP had relaxed them. The ions' part of κ is VASP's, with Born charges from a finite field at one k-point. The spectrum is VASP's, of independent electrons on a 3×3×3 mesh, with the empty bands raised by HSE06's shift. Tauc's line is fitted where α is 30,000 to 200,000 per cm, and no gap is given where it ends well below the cells' lowest transitions. The index is at 633 nm, from our DFT code's ε∞, with that spectrum's dispersion.", "check_against_measurements": {"summary": "Against measurements on dense films and bulk glasses of oxides and oxynitrides, this method's mean error, and its root-mean-square error in a change, were: density 1% low and 5% (45 cases); Young's modulus 18% low and 21% (29 cases); index 1% high and 3% (34 cases); dielectric constant κ 3% low and 37% (76 cases); Tauc gap 13% low and 23% (31 cases, and 1 with no value). Over amorphous materials of all sorts, they were 1% high and 2% for 50 bond lengths, and 1% high and 13% for 53 coordination numbers. No formation energy or thermal conductivity was compared. Those cases had ε∞ from VASP's finite field at one k-point, so the index and κ with our DFT code's ε∞ haven't been compared with measurements.", "properties": {"density": {"bar": "met", "least_change_taken_as_resolved": "12%"}, "Young's modulus": {"bar": "missed, with an error in a change of 21% (23% among films), against a bar of 11% and 64% for predicting no change", "least_change_taken_as_resolved": "26%"}, "refractive index": {"bar": "missed, with an error in a change of 4.1% among films, against a bar of 3.5% and 19% for predicting no change", "least_change_taken_as_resolved": "7%"}, "dielectric constant κ": {"bar": "missed, with an error in a change of 37% (45% among films), against a bar of 15% and 90% for predicting no change", "least_change_taken_as_resolved": "57%"}, "mean bond length": {"bar": "missed, with an error in a change of 2.7% among films, against a bar of 2% and 22% for predicting no change", "least_change_taken_as_resolved": "4%"}, "mean coordination number": {"bar": "missed, with an error in a change of 13% (15% among films), against a bar of 10% and 69% for predicting no change", "least_change_taken_as_resolved": "17%"}}}, "atoms_in_the_cell": {"Ga": 10, "O": 63, "Sn": 21, "Zn": 6}, "density_g_per_cm3": 5.985, "youngs_modulus_gpa": 113.111, "mean_coordination": 5.162, "mean_bond_length_angstrom": 2.006, "formation_energy_ev_per_atom": -1.789, "static_dielectric_constant": 11.893, "refractive_index": 2.054, "bulk_modulus_gpa": 105.37, "shear_modulus_gpa": 42.81, "electronic_dielectric_constant": 4.03, "hse06_gap_between_levels_at_gamma_ev": 2.635, "failures": [], "structure_from_the_learned_potential": {"cubic_cell_side_angstrom": 10.822, "positions_angstrom": {"Ga": [[2.407, 4.43, 3.911], [3.922, 0.637, 1.66], [7.032, 3.162, 10.655], [1.237, 6.568, 2.676], [9.098, 7.533, 9.471], [9.231, 0.782, 6.234], [4.183, 7.84, 1.787], [9.529, 4.723, 1.278], [2.5, 1.617, 8.657], [9.574, 7.233, 3.68]], "O": [[10.261, 7.245, 5.578], [6.602, 4.126, 3.708], [2.257, 6.726, 9.843], [7.03, 10.466, 8.807], [5.37, 6.633, 4.716], [5.049, 6.134, 8.726], [7.187, 7.413, 6.896], [10.682, 0.869, 9.607], [1.946, 2.307, 6.809], [8.15, 1.54, 10.485], [4.626, 0.065, 0.13], [5.569, 4.457, 0.034], [4.82, 9.024, 3.007], [8.725, 4.034, 10.436], [9.569, 6.089, 8.337], [0.415, 4.444, 0.191], [10.477, 6.93, 10.538], [2.003, 6.195, 4.413], [7.77, 5.654, 1.474], [7.505, 0.162, 3.374], [2.197, 1.721, 10.425], [2.333, 4.95, 2.166], [4.958, 1.042, 3.218], [8.815, 1.998, 7.573], [9.319, 3.223, 2.489], [1.019, 0.526, 4.208], [1.496, 8.256, 7.821], [5.28, 6.337, 1.995], [7.348, 7.642, 9.994], [1.096, 2.26, 1.786], [0.999, 9.617, 10.41], [10.366, 5.831, 2.561], [2.244, 9.02, 5.116], [4.171, 2.158, 8.218], [7.762, 10.569, 6.008], [7.1, 4.887, 6.694], [6.677, 2.364, 1.495], [9.389, 9.0, 8.453], [9.566, 4.232, 6.063], [9.337, 1.898, 4.788], [7.857, 7.872, 3.259], [1.31, 5.519, 7.195], [2.302, 10.606, 1.85], [3.653, 7.19, 6.627], [10.039, 0.488, 1.9], [4.336, 4.397, 6.938], [2.393, 7.721, 1.799], [8.44, 5.793, 4.464], [2.803, 4.19, 9.7], [3.846, 2.608, 1.498], [10.78, 10.712, 6.668], [4.879, 7.945, 0.058], [3.899, 3.499, 4.334], [7.272, 9.906, 0.922], [4.936, 8.999, 8.471], [3.766, 0.707, 5.582], [2.161, 10.757, 7.999], [0.204, 3.577, 8.534], [0.964, 3.461, 4.522], [0.209, 8.194, 3.059], [6.465, 3.197, 8.886], [6.073, 2.126, 5.754], [5.526, 9.506, 5.692]], "Sn": [[0.87, 0.533, 0.601], [4.653, 4.066, 8.992], [0.323, 9.873, 8.521], [1.904, 0.119, 5.953], [0.62, 5.524, 9.267], [8.783, 6.057, 6.493], [6.788, 6.128, 3.337], [5.277, 3.003, 2.827], [1.461, 7.277, 6.05], [9.536, 2.469, 9.357], [5.487, 6.074, 6.624], [6.785, 9.316, 7.273], [6.283, 6.311, 0.169], [3.506, 7.64, 8.613], [5.943, 9.649, 10.231], [4.109, 2.556, 6.183], [8.06, 0.842, 1.542], [10.731, 1.985, 3.356], [2.198, 3.555, 0.684], [0.56, 3.747, 6.52], [6.093, 0.36, 4.801]], "Zn": [[1.415, 9.625, 3.279], [4.235, 8.353, 4.838], [6.753, 9.263, 2.676], [7.22, 2.999, 7.129], [8.546, 3.746, 4.288], [1.243, 7.899, 0.269]]}}, "structure_relaxed_by_dft": {"cubic_cell_side_angstrom": 10.84, "positions_angstrom": {"Ga": [[2.412, 4.441, 3.921], [3.929, 0.626, 1.676], [7.046, 3.162, 10.672], [1.236, 6.578, 2.688], [9.122, 7.541, 9.494], [9.248, 0.783, 6.238], [4.183, 7.849, 1.799], [9.552, 4.731, 1.273], [2.502, 1.624, 8.671], [9.585, 7.24, 3.688]], "O": [[10.278, 7.254, 5.597], [6.616, 4.13, 3.715], [2.272, 6.728, 9.846], [7.039, 10.488, 8.825], [5.389, 6.642, 4.726], [5.058, 6.143, 8.743], [7.198, 7.433, 6.91], [10.71, 0.877, 9.617], [1.949, 2.312, 6.817], [8.176, 1.539, 10.51], [4.657, 0.089, 0.134], [5.574, 4.465, 0.035], [4.812, 9.057, 3.012], [8.739, 4.045, 10.448], [9.592, 6.103, 8.348], [0.419, 4.438, 0.188], [10.51, 6.93, 10.557], [2.012, 6.211, 4.427], [7.782, 5.664, 1.473], [7.507, 0.16, 3.383], [2.2, 1.721, 10.447], [2.34, 4.957, 2.168], [4.97, 1.058, 3.231], [8.841, 2.008, 7.583], [9.34, 3.228, 2.491], [1.03, 0.538, 4.215], [1.492, 8.268, 7.84], [5.285, 6.342, 2.005], [7.365, 7.646, 10.017], [1.1, 2.261, 1.787], [0.988, 9.632, 10.428], [10.38, 5.838, 2.566], [2.242, 9.037, 5.134], [4.182, 2.165, 8.226], [7.761, 10.602, 6.032], [7.115, 4.901, 6.717], [6.691, 2.373, 1.505], [9.412, 9.018, 8.475], [9.582, 4.246, 6.077], [9.357, 1.901, 4.79], [7.865, 7.882, 3.253], [1.314, 5.525, 7.202], [2.302, 10.607, 1.841], [3.659, 7.198, 6.64], [10.053, 0.495, 1.897], [4.346, 4.41, 6.949], [2.39, 7.726, 1.795], [8.45, 5.806, 4.477], [2.805, 4.182, 9.708], [3.848, 2.611, 1.502], [10.801, 10.727, 6.675], [4.901, 7.965, 0.073], [3.91, 3.505, 4.346], [7.278, 9.932, 0.924], [4.942, 9.015, 8.489], [3.775, 0.711, 5.592], [2.169, 10.772, 8.008], [0.199, 3.584, 8.542], [0.962, 3.468, 4.528], [0.211, 8.206, 3.089], [6.476, 3.203, 8.895], [6.081, 2.134, 5.765], [5.525, 9.526, 5.708]], "Sn": [[0.869, 0.532, 0.601], [4.66, 4.071, 9.005], [0.326, 9.895, 8.532], [1.912, 0.117, 5.958], [0.628, 5.523, 9.281], [8.796, 6.07, 6.506], [6.801, 6.133, 3.342], [5.282, 3.018, 2.823], [1.456, 7.291, 6.064], [9.554, 2.474, 9.372], [5.5, 6.085, 6.638], [6.792, 9.339, 7.287], [6.292, 6.321, 0.175], [3.512, 7.654, 8.618], [5.951, 9.668, 10.25], [4.118, 2.565, 6.193], [8.069, 0.845, 1.553], [10.754, 1.993, 3.358], [2.203, 3.558, 0.687], [0.557, 3.756, 6.53], [6.093, 0.363, 4.814]], "Zn": [[1.404, 9.646, 3.282], [4.24, 8.364, 4.847], [6.757, 9.273, 2.68], [7.243, 3.004, 7.131], [8.571, 3.757, 4.295], [1.259, 7.911, 0.259]]}}, "run_times": ["r²SCAN response to a field in our DFT code, 4 runs (97 to 103 atoms): 28 to 31 s each on one H100."]}